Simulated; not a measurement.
{"formula": "BaCaCo2F8", "space_group": "P-1", "property": "lattice thermal conductivity", "of": {"temperature_K": 600}, "method": {"name": "the phonons' Boltzmann equation with three-phonon, four-phonon and isotope scattering but none by spins, and wave-like tunnelling between branches, on forces from r²SCAN+U", "program": "The DFT code, phono3py 4.13 and FourPhonon 1.3, with our own scripts for the force constants", "known_error": "In our tests near 300 K, some in PBEsol, crystals that were too anharmonic for this method or had imaginary modes came out at 0.3 to 4 times the measured value."}, "notes": ["The crystal is taken as perfectly ordered, and any mixing of its elements on one kind of site, as in a solid solution, would usually lower the conductivity, and greatly if their masses differ widely.", "The forces are those of the antiferromagnetic state that was calculated, at 0 K. Heat that the spins carry is left out, and so is their scattering of phonons. That scattering would lower the lattice's part, above all where the spins are disordered. In our test at 300 K, MnF₂, MnO and MnTe, and NiO and Fe₂O₃ with a U, came out at 0.7 to 1.4 times their measured conductivities, but Cr₂O₃ at 3.4 times.", "An element's sites are numbered in the order in which the structure lists them.", "Wavevectors q are in the reciprocal axes of the conventional cell.", "The remaining notes are on the crystal's structure and ground state.", "In our tests on five chlorides and bromides, the gap in r²SCAN with a U was up to 1.5 eV too narrow. We have tested no fluoride, whose gap may be several eV too narrow.", "r²SCAN+U can choose the wrong magnetic order, or give one to a crystal that really has none."], "caution": "Some of these results are doubtful; see the notes after them.", "structure": {"cell": {"a": 4.018, "b": 5.278, "c": 8.448, "alpha": 84.27, "beta": 89.78, "gamma": 82.49}, "sites": [["Ba", "1a", 0, 0, 0], ["Ca", "1b", 0, 0, 0.5], ["Co", "2i", 0.4321, 0.4559, 0.6911], ["F", "2i", 0.0641, 0.701, 0.3106], ["F", "2i", 0.121, 0.7631, 0.7399], ["F", "2i", 0.4461, 0.2611, 0.4898], ["F", "2i", 0.447, 0.2822, 0.9082]], "relaxed_in": "r²SCAN+U (U = 2.3 eV on Co)", "starting_structure": "a calculated one from the Alexandria database"}, "values": {"conductivity_W_per_m_K": null}, "ground_state": {"method": "r²SCAN+U", "program": "dft", "energy_above_hull_meV_per_atom": 82, "magnetic_order": "antiferromagnetic"}, "notes_on_the_results": {"notes": ["The conductivity isn't settled, since in displacements as large as thermal motion's at 600 K the cubic forces are 32.0% of the harmonic ones, and we trust force constants of the lattice at rest only up to 30%. The fitted force constants give no imaginary phonon.", "Its phonons' widths are on average 23.7% of their frequencies, counting none as over 100%, where we trust this perturbation theory only up to 8%. The solution itself came to 0.94 W/(m K), as a mean over directions. That and the figures below may be far off, and count as no values. In our tests, crystals that were too anharmonic mostly came out at 0.4 to 0.9 times their measured conductivities, but CuI at 4 times. The force constants were fitted to the forces in 70 randomly displaced supercells, with Born charges found by perturbation theory with PBEsol+U, on the crystal as relaxed in that, with a U of 3.32 eV on Co.", "By direction, the solution came to 0.90 W/(m K) along a, 0.91 along b and 0.97 along c, and its principal values are 0.77, 0.96 and 1.09. The lowest lies 42° from b.", "The heat capacity is 2.72 MJ/(m³ K). In displacements as large as classical thermal motion's, the cubic forces are 32% of the harmonic ones. The strongest bonds set that figure, which says little of a loosely held atom. Over all the modes, most of which carry little heat, the phonons' widths are on average 23.7% of their frequencies. Four-phonon collisions make 27% of the scattering of those that carry the heat.", "Half of the heat is carried by phonons below 42 cm⁻¹, and nine tenths below 283, in a spectrum that reaches 484. Half is carried by free paths of over 3.6 nm, in modes that hold 0.47% of the heat capacity. Half is carried by phonons that are faster than 2.4 km/s, and half by those that live longer than 1.5 ps. These medians follow whichever modes still carry the heat, so more scattering can raise them.", "By frequency, in steps of 50 cm⁻¹ from zero, the shares of the heat are 59, 15, 6, 4, 3, 4, 3 and 2%, with 3% above 400. By branch, counted from the lowest at each wavevector, the first 6 carry 19, 32, 18, 3, 2 and 1%, and the other 30 together 25%.", "These are the 8 modes with the largest shares of the heat on this mesh of 819 wavevectors, each with its number of equivalent wavevectors, its frequency, speed and lifetime, and their joint share: branch 2 at q = (0, 0, 1/7), ×2, 17 cm⁻¹, 3.4 km/s, 17 ps, 5.1%; branch 3 at q = (0, 1/9, 0), ×2, 36 cm⁻¹, 4.8 km/s, 5.5 ps, 4.4%; branch 2 at q = (1/13, 0, 0), ×2, 20 cm⁻¹, 3.2 km/s, 12 ps, 3.7%; branch 1 at q = (0, 0, 1/7), ×2, 15 cm⁻¹, 2.6 km/s, 17 ps, 3.0%; branch 1 at q = (0, 1/9, 0), ×2, 16 cm⁻¹, 2.4 km/s, 11 ps, 2.2%; branch 3 at q = (0, 0, 1/7), ×2, 26 cm⁻¹, 4.5 km/s, 2.7 ps, 1.4%; branch 2 at q = (0, 1/9, −1/7), ×2, 28 cm⁻¹, 3.0 km/s, 6.0 ps, 1.4%; branch 1 at q = (1/13, 0, 0), ×2, 13 cm⁻¹, 2.1 km/s, 9.5 ps, 1.3%. The modes nearest Γ also stand for the longer waves that the mesh misses, so their shares, and those of the lowest frequencies, depend on the mesh. The four-phonon rates are sampled at random, so the lifetime and share of a mode that is scattered mostly that way can be far off.", "It would be 15% higher without four-phonon scattering, the same with one isotope of each element, and the same by relaxation times. Tunnelling between modes gives 64% of it, or 0.60 W/(m K), which is left out of the shares of the heat above. Our own correction for the longest sound waves, which phono3py's mesh samples poorly, gives 6% of the conductivity. In grains of 100 nm, whose walls scatter every phonon, it is 0.91 W/(m K), or 97% as much. That includes 0.60 W/(m K) of tunnelling, which was calculated again with the walls' scattering added to the modes' widths. Of the heat in those grains, tunnelling aside, half is carried below 45 cm⁻¹ and nine tenths below 297, and the lowest three branches carry 65%. With tunnelling, the conductivity within such a grain is 0.87 W/(m K) along a, 0.88 along b and 0.92 along c. Tunnelling isn't calculated again for the mean values without four-phonon scattering and with one isotope of each element, but is held at 0.60 W/(m K).", "By the fitted force constants, the lowest optical mode at Γ is 66 cm⁻¹, with 63% of its kinetic energy on F (35% on F4 and 13% on F1) and 29% on Ba; and the lowest mode of the waves that double the cell, at q = (1/2, 0, 0), is 17 cm⁻¹, with 60% of its kinetic energy on Ba, 24% on F and 14% on Co. Under 40 cm⁻¹ the fit can be off by tens of cm⁻¹, and can hide a weak instability. A mode can be low because its atoms are heavy, so these shares needn't show which atom is held most loosely.", "At 600 K its phonons are strongly damped. Heat then also shifts their frequencies, which is left out, and can change the value by a third or more.", "A separate calculation of its harmonic spectrum, by frozen waves, found no imaginary mode at its own wavevectors."]}, "run_times": {"this_property": ["Drawing of randomly displaced supercells: 2 s on 4 vCPUs (AMD EPYC).", "r²SCAN+U single point, 74 runs (spin-polarised): from 38 s (96 atoms, 2 k-points) to 3.6 min (120 atoms, 6 k-points) on 16 vCPUs, summing to 1.9 h.", "PBEsol+U single point, 3 runs (24 atoms, spin-polarised): from 14 s (32 k-points) to 45 s (120 k-points) on 16 vCPUs (Intel Xeon), summing to 75 s.", "PBEsol+U single point, 2 runs (24 atoms, 18 k-points, spin-polarised, light settings): 15 to 18 s each on 4 vCPUs (Intel Xeon).", "PBEsol+U search for the lowest filling of the orbitals, 2 runs (24 atoms, 8 k-points, spin-polarised, light settings): 28 to 90 s each on 4 vCPUs (Intel Xeon).", "PBEsol+U relaxation (24 atoms, 32 k-points, spin-polarised, 5 steps): 19 s on 16 vCPUs (Intel Xeon).", "PBEsol+U single point with band energies, 2 runs (24 atoms, 120 k-points, spin-polarised): 48 s (bands at 44 k-points) and 87 s (bands at 113 k-points) on 16 vCPUs (Intel Xeon).", "PBEsol+U DFPT permittivity and Born charges with their ground state (24 atoms, 36 k-points, spin-polarised): 10 min on 16 vCPUs (Intel Xeon).", "phono3py and FourPhonon, phonon Boltzmann transport with three-phonon scattering and randomly sampled four-phonon processes, after a fit of force constants to given forces (12 atoms, 819 three-phonon q-points): 9.8 min on 16 vCPUs (AMD EPYC).", "Together these used 37 vCPU-hours."]}}